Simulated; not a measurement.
{"formula": "CuCoP2O7", "space_group": "P1", "property": "refractive index and optical absorption", "method": {"name": "r²SCAN+U by independent particles, moved to HSE06's gap, without excitons, local fields, phonons or spin–orbit coupling", "program": "dft", "known_error": "We have no test on magnets, and in our tests on 54 other crystals with direct gaps over 1.2 eV, it missed the refractive index measured below the gap by 3% on average."}, "notes": ["The onsets share the error of HSE06's gap. In our tests on 44 magnetic insulators of 3d metals, HSE06 missed the measured gap, mostly an edge of absorption, by 0.7 eV on average, and was usually too wide.", "The remaining notes are on the crystal's structure and ground state.", "r²SCAN binds monovalent Cu in oxides too weakly against divalent Cu and the metal, by about 0.1 eV for each Cu atom in our test against measurement. So it makes Cu₂O unstable against CuO and Cu, though the real one is stable.", "r²SCAN+U can choose the wrong magnetic order, or give one to a crystal that really has none.", "With a U, an order of the d orbitals can distort a crystal far more than it really does."], "caution": "Some of these results are doubtful; see the notes after them.", "values": {"refractive_index_at_long_wavelengths": 1.76, "electronic_permittivity": 3.11, "refractive_index_at_589_nm": 1.81, "refractive_index_at_589_nm_by_polarisation": {"at 45° from a": 1.7, "at 49° from a": 1.84, "at 36° from b": 1.87}, "birefringence_at_long_wavelengths": 0.134, "birefringence_at_589_nm": 0.171, "abbe_number": 19, "onset_of_direct_absorption_at_1_per_μm_eV": 3.17, "onset_above_band_gap_eV": 0.03, "onset_of_direct_absorption_at_10_per_μm_eV": 3.71, "direct_absorption_at_589_nm_per_μm": 0, "efficiency_of_an_ideal_solar_cell_0.5_μm_thick_by_direct_absorption_percent": 3.0}, "structure": {"cell": {"a": 4.557, "b": 5.224, "c": 5.421, "alpha": 101.21, "beta": 100.98, "gamma": 101.15}, "sites": [["Cu", "1a", 0, 0, 0], ["Co", "1a", 0.9878, 0.6484, 0.4092], ["P", "1a", 0.4226, 0.5138, 0.895], ["P", "1a", 0.6028, 0.1022, 0.4764], ["O", "1a", 0.2383, 0.6747, 0.7544], ["O", "1a", 0.2436, 0.3532, 0.0451], ["O", "1a", 0.2897, 0.9331, 0.3097], ["O", "1a", 0.5308, 0.3134, 0.6923], ["O", "1a", 0.7271, 0.6966, 0.0687], ["O", "1a", 0.7855, 0.9341, 0.6195], ["O", "1a", 0.7885, 0.2551, 0.3254]], "relaxed_in": "r²SCAN+U (U = 2.3 eV on Co)", "starting_structure": "a calculated one from the Materials Project"}, "ground_state": {"method": "r²SCAN+U", "program": "dft", "energy_above_hull_meV_per_atom": 25, "magnetic_order": "antiferromagnetic"}, "notes_on_the_results": {"notes": ["Every transition is moved up by 1.80 eV, which makes the least direct gap 3.16 eV, as in HSE06. The band gap in HSE06 is 3.14 eV, and without phonons nothing is absorbed between the two.", "The transition across r²SCAN+U's least direct gap is weak: its Kane energy 2|p|²/m is 0.01 eV, as a mean over polarisations. No transition at that point up to 3.0 eV higher has a mean Kane energy of 1 eV.", "The polarisations' onsets lie close together: their spread, from where one reaches 1 per μm to where all do, is 0.04 eV.", "Up to 10 eV, the mean ε₂, smoothed, has peaks of 0.73 at 3.4 eV, 1.1 at 4.1 eV, 0.54 at 6.2 eV and 0.74 at 7.6 eV.", "Sunlight (AM1.5G) offers 1.2 mA/cm² above the band gap of 3.14 eV, of which a film 500 nm thick on a mirror, with no reflection at its front, absorbs 1.1. With only the radiative loss of a perfect absorber with that gap, a film's efficiency would be 3.0%. That is as uncertain as the absorption near the edge.", "The shift exceeds the gap that it corrects, so the strength of the absorption near the edge is uncertain. Where that absorption is strong, the index is uncertain too, even at long wavelengths. In a magnet one shift for all transitions is crude, and those within an ion's own shell, which colour many such crystals, are missing.", "The remaining notes are on the crystal's structure and ground state.", "The crystal's relaxation began in space group C2 with 11 atoms in the primitive cell, and didn't keep that symmetry.", "The crystal lies 25 meV per atom above another structure of this formula, one built by analogy with a form of ZnCoP₂O₇, in space group P2_1/c.", "The crystal has moments on Cu, which has no U, and in our tests on such compounds the gap in r²SCAN+U was typically a third of HSE06's."]}, "run_times": {"this_property": ["HSE06 single point with band energies (22 atoms, 36 k-points, bands at 5 k-points, spin-polarised): 19 min on 16 vCPUs (AMD EPYC).", "r²SCAN+U single point with independent-particle optics, 2 runs (22 atoms, 168 k-points, spin-polarised): 2.5 min (1 k-point for the optics, 38 empty bands) and 39 min (67 empty bands) on 16 vCPUs (AMD EPYC).", "Together these used 16 vCPU-hours."]}}